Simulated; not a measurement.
{"title": "HBr splitting its H–Br bond, from starts over Zn and O, on bare wurtzite ZnO(10-10)", "sort": "an etchant's dissociation", "process": "chemical etching, by neutral molecules or atoms in a vacuum, with no ions, light or solvent", "equation": "the surface + HBr(g) → Br (on 1 Zn) + H (on 1 O)", "notation": "A star marks an atom that is bound to the rest of the solid, a dot a dangling bond, and (g) one molecule or atom in the gas.", "surface": "bare wurtzite ZnO(10-10).", "molecules": ["HBr, hydrogen bromide"], "series": [{"series": "A molecule parts over two of the surface's atoms (the proton's relay: none; the surface: bare wurtzite ZnO(10-10); the atoms to which its halves are drawn: Zn and O)", "what_changes": "the etchant", "here": "HBr"}, {"series": "A molecule parts over two of the surface's atoms (the etchant: HBr; the proton's relay: none; the atoms to which its halves are drawn: a cation and O)", "what_changes": "the surface and its site", "here": "bare wurtzite ZnO(10-10); Zn and O"}, {"series": "A molecule parts over two of the surface's atoms (the etchant: HBr; the proton's relay: none; the surface: bare wurtzite ZnO(10-10); the atoms to which its halves are drawn: Zn and O; the earlier steps' gas: HBr)", "what_changes": "the number of earlier steps on that atom", "here": "0"}], "method": {"slab": "The slab was cut from the bulk crystal, with 4 bilayers, of which the lowest 2 are held. Its back is bare and relaxed. For this record DFT relaxed all but the 64 held atoms of the slab's 128 (Zn₆₄O₆₄), in a periodic cell of 12.90 by 10.39 Å at 90° (1.34 nm²) that is 25 Å high. The cell's sides and the held atoms' places were set beforehand, with our DFT code, another plane-wave PAW code.", "dft": "Plane-wave PAW DFT in VASP 6.6.1, with a cutoff of 500 eV, the Γ point alone, Gaussian smearing of 0.01 eV and a dipole correction. Each gas is one molecule in a box, at the same cutoff. The PAW datasets are VASP's Br_GW, H_GW, O_GW_new and Zn_GW, whose projectors are applied in real space on slabs. Structures were converged on r²SCAN+rVV10's own forces, to 0.03 eV/Å unless a doubt says otherwise, by our optimiser, in which a learned potential only chooses the next point. Each energy is then a single point from a fresh start, with its total moment held at a whole number. Where a closed shell on a slab had orbitals that polarise easily, or a narrow gap, a start with opposed moments was tried too, and a triplet if that won, if the gap was narrow or, in r²SCAN+rVV10, if one atom had filled and empty levels close together. A molecule with a small gap was tried at other total moments. Other methods began from r²SCAN+rVV10's moments, and on a slab kept an open shell's total. The lowest state is given, and that search can miss a lower one. The values in HSE06-D3(BJ), rev-vdW-DF2 and RPBE are such single points on r²SCAN+rVV10's structures, and not those methods' own minima or saddles. RPBE has no dispersion term, so can put a state that dispersion binds, as it does a large adsorbed molecule, far too high. Short launches in RPBE start each run, seed its spins, and print the charges of r²SCAN+rVV10's orbitals, which they then hold still. Their energies and forces, of which VASP can warn, aren't used. HSE06's exact exchange is on VASP's coarser grid (PRECFOCK = Fast), which by an estimate puts about 1% of such cases off by 0.02 to 0.05 eV, or over 10% of a small value.", "search": "Paths were searched with the potential PET-MAD (PET-MAD-S 1.6, learned from r²SCAN without spin), with D3(BJ) added. From 4 choices of reacting atoms it relaxed 80 poses with the bonds half made, tried to climb from 5 of them to saddles, and drove the bonds from 10 other starts, and found 10 paths, repeats included. The choices were of these sorts: over two bonded atoms; over two atoms that aren't bonded. One of the lowest paths was then tried in DFT. A lower path, or another reaction altogether, may exist. Any barrier between the gas and the path's start wasn't searched for in DFT. Beside those counts, a second search from 25 new starts, with another learned potential, offered DFT no further path.", "zero_point_terms": "They are harmonic, from the vibrations of 8 atoms at and around the reacting bonds, with all the others held. DFT's are from central differences of 0.03 Å, which soften the turning of an X–H, so that a free H₂'s or HF's reads up to about 200i cm⁻¹. "}, "known_errors": ["This sort of step hasn't been checked against measurements. Where 17 saddles from the same search were set against experiments, mostly for small molecules on silicon and metals, r²SCAN+rVV10's energy from the gas was off by 0.38 eV on average (70% of their mean size), and too low in 16. These checks, and any counts of repeated searches, are from calculations in our DFT code, another code. The quickest 26 of 28 steps that were searched afresh in both codes had the same sort of outcome, though in one a search found only a part of the path. Their r²SCAN+rVV10 barriers and other energies differed by a mean 0.018 eV (under 2%), and by at most 0.05 eV but for two reaction energies (0.13 and 0.28 eV), whose searches probably found different products. The other 2 weren't compared.", "In a random 44 steps with a whole barrier, a harder search from another seed moved that by a mean 0.04 eV (3%), and lowered no highest saddle by over 0.05 eV, but in two it found only a barrier 0.3 or 0.5 eV (5 or 48%) higher. Of eight with a partial or stray path, it lowered one by 1.05 eV (75% of those barriers' mean). Of 11 with no barrier, it gave a saddle in one. ", "Energies are electronic ones, extrapolated to no smearing, with no zero-point, thermal or entropy terms and no spin–orbit coupling. They hold for this slab and coverage, and the slab's size wasn't varied for this case."], "reacting_bonds": {"mechanism_searched": "The molecule's Br is drawn towards Zn, but may end elsewhere. Its H is drawn towards O, but may end elsewhere.", "site_and_mechanism": "over two bonded atoms", "bonds_to_break": ["Br129–H130"], "pairs_that_the_search_drew_together": ["Zn113–Br129", "O121–H130"]}, "outcome": "No barrier was found along this path. DFT followed it downhill to the reacted state. It starts 0.28 eV below the reactants apart, with the gas's nearest atom 2.4 Å from one of the surface's.", "values": [{"quantity": "barrier from the path's start to its end", "definition": "No saddle was found, in r²SCAN+rVV10. The other methods didn't test that.", "eV": {"r²SCAN+rVV10": 0.0}}, {"quantity": "reaction energy", "definition": "The energy of the path's end less that of the reactants apart. It's negative where the step releases energy. The product is the minimum in which this path ends, and may not be the lowest.", "eV": {"r²SCAN+rVV10": -2.29, "HSE06-D3(BJ)": -2.4, "rev-vdW-DF2": -2.06, "RPBE": -1.75}, "agreement": "The slab's 3 methods with dispersion agree on the sign, and span 0.34 eV, or 15% of r²SCAN+rVV10's value. RPBE, without dispersion, has the same sign as r²SCAN+rVV10.", "zero_point_term_to_add_eV": {"r²SCAN+rVV10": 0.16}}, {"quantity": "reaction energy to the lowest product found", "definition": "The energy of the same bond's splitting, to the lowest product of a separate search over sites and conformers, which a learned potential proposed and DFT relaxed. No path to that product was calculated. This case's series take this value. Its route or site: over two bonded atoms. In it Zn113 is bonded to O105, O107, O121 and Br129; O121 is bonded to H130, Zn97, Zn99 and Zn113; Br129 is bonded to Zn113 and Zn115; H130 is bonded to O121.", "eV": {"r²SCAN+rVV10": -2.45, "HSE06-D3(BJ)": -2.52, "rev-vdW-DF2": -2.21, "RPBE": -1.83}, "agreement": "The slab's 3 methods with dispersion agree on the sign, and span 0.31 eV, or 13% of r²SCAN+rVV10's value. RPBE, without dispersion, has the same sign as r²SCAN+rVV10."}], "states": {"about": "All of these are r²SCAN+rVV10's, unless a key names another method. An atom's number is its place in the cell, and a bonded neighbour is any atom within about 1.3 times the sum of the covalent radii, which at a saddle can be a mere contact. Energies count from the surface before the step, with any arriving gas far away. Stiff vibrations are the harmonic ones above 1300 cm⁻¹, of the atoms around the reacting bonds alone. A slab's gap and edges are those of the whole thin slab at its k-points, surface states and underside included, so they aren't the material's own. Where a molecule has no bound empty level, its LUMO is a state of its box. The dipole is the whole cell's, and is positive where its positive end is on top. Bader's charges are from VASP's smooth valence density, in basins that critic2 found, and in tests lay up to 0.23 e from those of our DFT code (about 6% of Si's, and 10% of H's). ", "in_order": [{"state": "the surface before the step", "is": "a minimum", "bonded_neighbours_Å": {"Zn113": "O121 1.84, O107 1.91, O105 1.91", "O121": "Zn113 1.84, Zn99 1.91, Zn97 1.91"}, "bader_charges_e": {"Zn113": 1.22, "O121": -1.22}, "gap_eV": {"r²SCAN+rVV10": 1.23, "HSE06-D3(BJ)": 2.51}, "band_edges_from_the_vacuum_eV": {"r²SCAN+rVV10": {"highest_filled": -5.91, "lowest_empty": -4.68}, "HSE06-D3(BJ)": {"highest_filled": -6.72, "lowest_empty": -4.21}}, "dipole_e_Å": -0.02}, {"state": "the arriving gas", "is": "a molecule of HBr", "lengths_Å": {"Br129–H130": 1.42}, "stiff_vibrations_per_cm": [2650], "bonded_neighbours_Å": {"Br129": "H130 1.42", "H130": "Br129 1.42"}, "bader_charges_e": {"Br129": -0.13, "H130": 0.13}, "homo_lumo_gap_eV": {"r²SCAN+rVV10": 6.77, "HSE06-D3(BJ)": 7.31}}, {"state": "the path's start", "is": "no minimum, but the point from which DFT's free relaxation began, as the potential's search placed it", "energy_eV": -0.28, "lengths_Å": {"Br129–H130": 1.43, "Zn113–Br129": 4.13, "O121–H130": 2.39}}, {"state": "the path's end", "is": "a minimum", "energy_eV": -2.29, "lengths_Å": {"Br129–H130": 2.72, "Zn113–Br129": 2.3, "O121–H130": 0.97}, "stiff_vibrations_per_cm": [3658], "bonded_neighbours_Å": {"Zn113": "O107 1.96, O105 1.96, O121 2.13, Br129 2.30", "O121": "H130 0.97, Zn99 1.99, Zn97 1.99, Zn113 2.13", "Br129": "Zn113 2.30", "H130": "O121 0.97"}, "bader_charges_e": {"Zn113": 1.19, "O121": -1.32, "Br129": -0.59, "H130": 0.66, "sum over the atoms from the gas": 0.07}, "gap_eV": {"r²SCAN+rVV10": 1.26, "HSE06-D3(BJ)": 2.55}, "dipole_e_Å": -0.42}]}, "structures": {"about": "Positions in Å of the reacting groups and the atoms that hold them, with the vacuum along +z. The minima and saddles are r²SCAN+rVV10's. The slab is periodic in its plane, so two bonded atoms may be printed a cell apart.", "the path's start": "Zn97 0.02 5.17 14.54; Zn99 3.22 5.17 14.54; O105 0.02 1.96 14.38; O107 3.22 1.96 14.38; Zn113 1.62 2.76 15.05; O121 1.62 4.58 15.44; Br129 1.60 3.71 19.07; H130 1.61 4.42 17.82", "the path's end": "Zn97 -0.07 5.17 14.42; Zn99 3.31 5.17 14.42; O105 0.04 1.98 14.37; O107 3.21 1.98 14.37; Zn113 1.62 2.43 15.44; O121 1.62 4.55 15.27; Br129 1.60 2.41 17.74; H130 1.62 4.67 16.23"}, "run_times": ["search for the step's paths with the learned potential PET-MAD and D3(BJ) (130 atoms): 420 s on 16 vCPUs (AMD EPYC).", "starts for a second search with the learned potential PET-MAD and D3(BJ) (130 atoms): 148 s on 8 vCPUs (Intel Xeon).", "searches for saddles and their ends with a learned potential, and not DFT (130 atoms): 6 s on one shared H100.", "r²SCAN+rVV10 relaxation in VASP, with the learned potential PET-MAD choosing the steps, 4 runs (128 to 130 atoms): 1,068 to 1,973 s each on 32 vCPUs (AMD EPYC, Intel Xeon).", "r²SCAN+rVV10 single point in VASP, after a rough start in RPBE, 6 runs (128 to 130 atoms): 540 to 932 s each on 32 vCPUs (AMD EPYC, Intel Xeon).", "r²SCAN+rVV10 relaxation of a molecule in VASP, with the learned potential PET-MAD choosing the steps (2 atoms): 61 s on 8 vCPUs (AMD EPYC).", "r²SCAN+rVV10 single point of a molecule in VASP, after a rough start in RPBE (2 atoms): 95 s on 8 vCPUs (AMD EPYC).", "r²SCAN+rVV10 search for saddles and their ends in VASP, with the learned potential PET-MAD choosing the steps (130 atoms): 3,845 s on 32 vCPUs (AMD EPYC).", "search for the lowest product with the learned potential PET-MAD and D3(BJ) (130 atoms): 280 s on 16 vCPUs (AMD EPYC).", "rev-vdW-DF2 single point in VASP, after a rough start in RPBE, 3 runs (128 to 130 atoms): 597 to 1,828 s each on 16 vCPUs (AMD EPYC, Intel Xeon).", "RPBE single point in VASP, after a rough start in RPBE, 3 runs (128 to 130 atoms): 607 to 2,104 s each on 16 vCPUs (AMD EPYC, Intel Xeon).", "HSE06-D3(BJ) single point in VASP, after a rough start in RPBE, 3 runs (128 to 130 atoms): 1,163 to 1,555 s each on 32 vCPUs (AMD EPYC, Intel Xeon).", "rev-vdW-DF2 single point of a molecule in VASP, after a rough start in RPBE (2 atoms): 32 s on 8 vCPUs (AMD EPYC).", "RPBE single point of a molecule in VASP, after a rough start in RPBE (2 atoms): 15 s on 8 vCPUs (AMD EPYC).", "HSE06-D3(BJ) single point of a molecule in VASP, after a rough start in RPBE (2 atoms): 23 s on 8 vCPUs (AMD EPYC).", "r²SCAN+rVV10 force constants by finite differences in VASP, 2 runs (128 to 130 atoms): 7,806 to 10,269 s each on 32 vCPUs (AMD EPYC, Intel Xeon).", "r²SCAN+rVV10 force constants by finite differences in VASP (2 atoms): 238 s on 8 vCPUs (AMD EPYC)."]}